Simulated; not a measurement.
{"formula": "TlScSeS", "space_group": "R3m", "property": "electric field gradients and quadrupole couplings", "method": {"name": "r²SCAN+rVV10", "program": "dft", "known_error": "In our tests on 74 crystals, 83 quadrupole couplings of various elements lay typically 10% from the measured ones, and within 25% four times in five, though small ones can be far off."}, "notes": ["The gradients are for atoms at rest. Vzz is the tensor's principal value of largest size. A coupling is the size of eQVzz/h, for the isotope's tabulated quadrupole moment Q (Stone, IAEA, INDC(NDS)-0833, 2021).", "Spin–orbit coupling is left out, which can move the gradients at and beside Tl. In our tests it moved some heavy elements' by next to nothing, and Bi's in Bi₂Se₃ by over half.", "We haven't compared a gradient at Tl with measurement, so the known error doesn't cover it.", "The remaining notes are on the crystal's structure and ground state.", "Without spin–orbit coupling, a narrow gap in r²SCAN+rVV10 of a compound of Sb, Te, Hg or Tl can be too wide as well as too narrow."], "structure": {"cell": {"a": 3.833, "c": 22.948}, "sites": [["Tl", "3a", 0, 0, 0], ["Sc", "3a", 0, 0, 0.1646], ["Se", "3a", 0, 0, 0.5665], ["S", "3a", 0, 0, 0.7721]], "relaxed_in": "r²SCAN+rVV10", "starting_structure": "a calculated one from the Alexandria database"}, "values": {"sites": {"Tl": {"Vzz_1e21_V_per_m2": -11.0, "asymmetry": 0.0}, "Sc": {"Vzz_1e21_V_per_m2": 0.26, "asymmetry": 0.0, "Vzz_axis": "along c", "isotope": "45Sc", "quadrupole_coupling_size_MHz": 1.36, "highest_NQR_line_MHz": 0.291}, "Se": {"Vzz_1e21_V_per_m2": 4.39, "asymmetry": 0.0}, "S": {"Vzz_1e21_V_per_m2": 1.0, "asymmetry": 0.0, "isotope": "33S", "quadrupole_coupling_size_MHz": 1.68, "highest_NQR_line_MHz": 0.839}}}, "ground_state": {"method": "r²SCAN+rVV10", "program": "dft", "energy_above_hull_meV_per_atom": 20, "magnetic_order": "none"}, "run_times": {"this_property": ["r²SCAN+rVV10 single point with electric field gradients (4 atoms, 400 k-points): 10 s on 4 vCPUs (Intel Xeon)."]}}